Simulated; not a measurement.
{"series": "addition to dangling bonds, as the site's atoms change (reaction: SiCl₂(g) → SiCl₂*; crystal: Si; face: (001)-2×1; cover of the other sites: Cl; site: the two atoms of one dimer)", "what_changes": "the site's atoms", "about": "These values are gathered from the members' own records, and the series may have further members that aren't given here. A pair of members is compared in the methods that have both. The methods disagree on it if two put it in opposite orders, each by more than any stated margin, and it's otherwise too close to tell if one is within that margin. Signs are counted likewise. A percentage is null where the mean size is within the margin. Agreement between methods doesn't show that they're right.", "quantities": [{"quantity": "the reaction energy, in eV", "methods_and_checks": ["Plane-wave PAW DFT on slabs in the DFT code, with no zero-point terms. A learned potential proposed the structures, r²SCAN+rVV10 converged them, and any other method is a single point on those. This sort of step missed our check against measurements. Against the measured activation energy of acetylene's sticking on Si(001), with zero-point terms added and the lowest of our mechanisms, r²SCAN+rVV10 was 0.50 eV too low (311% of its size). On the same structures the error was 0.48 eV (302%) in HSE06-D3(BJ), 0.41 eV (255%) in rev-vdW-DF2, 0.01 eV (6%) in RPBE. An apparent activation energy of sticking is only a rough measure of the saddle's energy from the gas. RPBE has no dispersion term, so can put a state that dispersion binds, as it does a large adsorbed molecule, far too high. The methods' agreement is therefore also counted without it. A value “on a cluster” is a hybrid's on the slab, corrected to the named method on a cluster that is cut from it, and so isn't independent of that hybrid's."], "members": [{"member": "at the two atoms of one dimer (bare Ge and bare Ge)", "r²SCAN+rVV10": -2.28, "HSE06-D3(BJ)": -2.27, "rev-vdW-DF2": -1.71, "RPBE": -0.88, "ωB97M-V on a cluster": -1.92}, {"member": "at the two atoms of one dimer (bare Si and bare Si)", "note": "Its own record lists a doubt. Its barrier counts from a state that already has one of the new bonds, so its saddle is only the later part's.", "r²SCAN+rVV10": -2.63, "HSE06-D3(BJ)": -2.64, "rev-vdW-DF2": -2.15, "RPBE": -1.36, "ωB97M-V on a cluster": -2.26}], "agreement": {"margin": 0.03, "all methods but RPBE and ωB97M-V on a cluster": {"on_each_member's_sign": {"agree": 2, "disagree": 0}, "on_each_pair's_order": {"agree": 1, "disagree": 0}}, "all methods": {"on_each_member's_sign": {"agree": 2, "disagree": 0}, "on_each_pair's_order": {"agree": 1, "disagree": 0}}, "HSE06-D3(BJ) against r²SCAN+rVV10": {"on_each_member's_sign": {"agree": 2, "disagree": 0}, "on_each_pair's_order": {"agree": 1, "disagree": 0}, "mean_difference": 0.0, "mean_absolute_difference_as_percent_of_the_mean_size": 0.4, "mean_absolute_difference_in_changes_between_members_as_percent_of_their_mean_size": 5.7}, "rev-vdW-DF2 against r²SCAN+rVV10": {"on_each_member's_sign": {"agree": 2, "disagree": 0}, "on_each_pair's_order": {"agree": 1, "disagree": 0}, "mean_difference": 0.525, "mean_absolute_difference_as_percent_of_the_mean_size": 21.4, "mean_absolute_difference_in_changes_between_members_as_percent_of_their_mean_size": 25.7}, "RPBE against r²SCAN+rVV10": {"on_each_member's_sign": {"agree": 2, "disagree": 0}, "on_each_pair's_order": {"agree": 1, "disagree": 0}, "mean_difference": 1.33, "mean_absolute_difference_as_percent_of_the_mean_size": 54.4, "mean_absolute_difference_in_changes_between_members_as_percent_of_their_mean_size": 37.1}, "ωB97M-V on a cluster against r²SCAN+rVV10": {"on_each_member's_sign": {"agree": 2, "disagree": 0}, "on_each_pair's_order": {"agree": 1, "disagree": 0}, "mean_difference": 0.365, "mean_absolute_difference_as_percent_of_the_mean_size": 14.9, "mean_absolute_difference_in_changes_between_members_as_percent_of_their_mean_size": 2.9}}}]}